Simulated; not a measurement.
{"formula": "Ca2Bi2O2S3", "space_group": "C2/m", "property": "Bader charges", "method": {"name": "r²SCAN, with Bader's analysis of the density", "program": "our DFT code", "known_error": "In our tests on over 100 crystals, our DFT code's and VASP's mean charges of an element differed by 0.01 e in the median, and by about 0.3 e at most, in perchlorates, where our DFT code's match a calculation with all the electrons."}, "notes": ["A Bader charge is not an oxidation state: in a salt it's usually smaller, and in an alloy it also counts how the atoms share the space.", "Our own script averages the atoms' charges, and gives any maximum of the density on a bond between two like atoms of a non-metal or metalloid to those atoms.", "The values leave out spin–orbit coupling.", "The remaining notes are on the crystal's structure and ground state.", "Without spin–orbit coupling, the gap in r²SCAN of a compound of Pb, Bi or Po can be far wider than the real one, as it is in PbTe and Bi₂Te₃.", "With spin–orbit coupling a gap in r²SCAN is usually too narrow, so it needn't be nearer the real one than the gap without."], "structure": {"cell": {"a": 12.805, "b": 3.916, "c": 9.927, "beta": 127.9}, "sites": [["Ca", "4i", 0.1068, 0, 0.361], ["Bi", "4i", 0.292, 0, 0.8559], ["O", "4i", 0.2901, 0, 0.6406], ["S", "2a", 0, 0, 0], ["S", "4i", 0.3955, 0, 0.2637]], "relaxed_in": "r²SCAN", "starting_structure": "a calculated one, made by putting other elements into a structure from the Materials Project or the Crystallography Open Database and relaxing it with the learned potential PET-OMat"}, "values": {"mean_charges_e": {"Ca": 1.58, "Bi": 1.5, "O": -1.36, "S": -1.15}, "mean_basin_volumes_Å3": {"Ca": 13.5, "Bi": 21.5, "O": 16.7, "S": 31.0}}, "ground_state": {"method": "r²SCAN", "program": "our DFT code", "energy_above_hull_meV_per_atom": 13, "magnetic_order": "none"}, "run_times": {"this_property": ["Our DFT code, r²SCAN single point with Bader charges (9 atoms, 200 k-points): 13 s on 4 vCPUs (AMD EPYC)."]}}